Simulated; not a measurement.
{"formula": "Cs2NbBr4F2", "space_group": "C2/m", "property": "altermagnetism and spin splitting", "method": {"name": "r²SCAN+rVV10", "program": "dft", "known_error": "Its classing of a given order agreed with a second analysis for all 137 antiferromagnets in our tests, so it is as sure as the calculated order and structure."}, "notes": ["The remaining notes are on the crystal's structure and ground state.", "Without a U, the gap in r²SCAN+rVV10 of a compound with moments on an open d shell can be several times too narrow.", "r²SCAN+rVV10 can choose the wrong magnetic order, or give one to a crystal that really has none."], "values": {"is_altermagnet": false, "largest_spin_moment_within_a_sphere_μB": 0.41}, "structure": {"cell": {"a": 9.865, "b": 10.727, "c": 7.298, "beta": 132.2}, "sites": [["Cs", "4g", 0, 0.2109, 0], ["Nb", "2c", 0, 0, 0.5], ["Br", "4h", 0, 0.2444, 0.5], ["Br", "4i", 0.288, 0, 0.9741], ["F", "4i", 0.1468, 0, 0.4169]], "relaxed_in": "r²SCAN+rVV10", "starting_structure": "a calculated one, made by putting other elements into a structure from the Materials Project or the Crystallography Open Database and relaxing it with the learned potential PET-OMat"}, "ground_state": {"method": "r²SCAN+rVV10", "program": "dft", "energy_above_hull_meV_per_atom": 3, "magnetic_order": "antiferromagnetic"}, "notes_on_the_results": {"notes": ["In the calculated order, spins are opposed in 1/3 of the Nb–Nb pairs at 7.29 Å and in all at 7.34 Å. The real crystal's pattern can be another.", "It isn't an altermagnet, since a translation takes one spin's atoms to the other's, which makes the two spins' bands the same at every k-point. None of the orders that were searched is one."]}}